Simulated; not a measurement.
{"molecule": "CuO2", "what": "How copper dioxide ionises, takes up an electron and breaks into ions, in the gas", "formula": "CuO2", "about": "Each species is calculated as one molecule in vacuum, in its lowest form found. Molecules are chosen to fill series, and some have never been made.", "series": ["The ions of MO2, in the gas", "Ions by the loss of O from MO2, in the gas"], "method": {"program": "PySCF 2.15.1, with density fitting. Our own code converges most of its orbitals, by direct minimisation, moves the atoms, and does some of its sums in a faster order.", "structures": "Relaxed in ωB97X-D3(BJ) and def2-TZVP (def2-SVP on C and H past 12 atoms), with core potentials beyond Kr, and with diffuse s and p functions for an anion. Differences of its forces gave the harmonic vibrations. Hirshfeld's charges and spins rest on spherical, spin-restricted Hartree–Fock atoms in their ground configurations, with fractional fillings.", "search": "A neutral's shapes, conformers and spins were searched with the learned potential OrbMol-v2, and then with DFT. Each ion was relaxed in its likely spins, first in def2-SVP, from the neutral's structure, from forms that the potential proposed and, with up to 8 atoms, from stretched and bent ones. It's the lowest form that any start reached, even if its bonds changed. Other isomers weren't searched for, and may lie lower. For CuO2⁺, a low form with other bonds that the search had passed over was then tried in ωB97M-V. Whatever its spin, such a further form is given only if, with the shared terms, it's over 0.05 eV below the first in ωB97M-V, and below it in another functional too.", "energies": "Differences of single points on those structures, with all electrons and scalar relativity (X2C), in x2c-TZVPPall with diffuse s, p and d functions (on H, x2c-TZVPall with a diffuse s). Each electronic state is the lowest found in ωB97X-D3(BJ), and the other methods start from it. Open shells are unrestricted, and so is a singlet where that was found to lower it. The main method is ωB97M-V, whose VV10 term is added after convergence, and B2GP-PLYP is a double hybrid. Each species has the spin that is lowest in ωB97M-V, unless all three other functionals put another lower. PBE0, and r²SCAN more so, tend to spread a hole or an extra electron too widely, which makes such ions too stable. An anion counts only if it holds its electron, in ωB97M-V and at its own structure, since the energy of one that doesn't depends on the basis.", "CCSD(T)": "On BHandHLYP's determinant of the same state, in x2c-QZVPPall with diffuse s to f functions (on H, x2c-TZVPPall with diffuse s and p). The empty orbitals are cut to the natural ones with fillings over about 10⁻⁴, and MP2 adds the rest. The valence is correlated, with the outer core of groups 1 to 12 and the filled d shell of groups 13 and 14. It isn't extrapolated to a complete basis.", "shared_terms": "Every method's value includes the same spin–orbit shift, from two-component X2C with Boettger's screening, in a split-valence basis, with 30% exact and 70% non-collinear Slater exchange, whose spin part is scaled where a transition metal's spin would otherwise change. In tests that scaling itself lowered a state by up to 0.14 eV (2% of an ionisation energy), and which states had it isn't recorded. The shift can also miss much of a degenerate level's lowering, which matters most in small radicals of heavy metals. Adiabatic values and thresholds are for 0 K, with the same unscaled zero-point energies. Vertical ones have none. An affinity is positive where the anion lies below the neutral."}, "checks_against_measurements": ["On 24 measured vertical ionisation energies of transition metals' compounds (d⁰ and d¹⁰ halides and oxides, metallocenes and two carbonyls), ωB97M-V is off by a mean of 0.22 eV (2.3%), which passes the limit of 5% that was set beforehand, as do its trends. It had no case like this one, so this counts as unchecked.", "On 23 measured adiabatic ionisation energies of transition metals' compounds (small oxides, carbonyls, Cp compounds and three monofluorides), ωB97M-V is off by a mean of 0.22 eV (2.9%), which passes the limit of 5% that was set beforehand, as do its trends. It had no case like this one, so this counts as unchecked.", "On 36 measured adiabatic electron affinities of transition metals' compounds (mostly oxides and carbonyls, with only two halides), ωB97M-V is off by a mean of 0.20 eV (9.8%), which passes the limit of 12% that was set beforehand, as do its trends. Its mean signed error is -5.6%, and its largest is 0.82 eV. Its differences between related molecules are 32% off, and 71 of the 72 that are clearly not zero have the right sign. The other methods' mean errors are PBE0-D3(BJ) 9.5% on 36, r²SCAN-D4 10.7% on 36, B2GP-PLYP-D3(BJ) 18.5% on 36, CCSD(T) 4.9% on 30.", "On 14 measured vertical detachment energies (two thirds of them of metal halides' closed-shell anions), ωB97M-V is off by a mean of 0.13 eV (2.7%), but that is too few to judge. It gave no value for 1 more. Its mean signed error is -2.0%, and its largest is 0.22 eV. Its differences between related molecules are 17% off, and 5 of the 5 that are clearly not zero have the right sign. The other methods' mean errors are PBE0-D3(BJ) 11.1% on 14, r²SCAN-D4 15.0% on 14, B2GP-PLYP-D3(BJ) 5.4% on 14, CCSD(T) 1.2% on 14.", "On 16 measured thresholds of dissociative ionisation (of halomethanes, three hydrides and three carbonyls), ωB97M-V is off by a mean of 0.25 eV (2.1%), which passes the limit of 3% that was set beforehand, as do its trends. It had no case like this one, so this counts as unchecked.", "Vertical affinities and the other thresholds have no check of their own."], "check_of_the_search": "120 of these molecules, of up to 25 atoms, were drawn at random and calculated again from other starts, with twice the search. Of 63 main-group ones, 59 kept their ionisation energies and adiabatic affinity within 0.05 eV (about 0.5% of an ionisation energy), and in 1 a value changed by over 0.2 eV or only one search found the ion. Of 57 with a transition metal, 54 kept their ionisation energies and adiabatic affinity within 0.05 eV (about 0.5% of an ionisation energy), and in none a value changed by over 0.2 eV or only one search found the ion.", "check_in_a_second_code": "Psi4 1.11 repeated ωB97M-V's single points for 56 small molecules drawn at random, from its own first guess and with no search for the electronic state. Of 99 adiabatic ionisation energies and affinities, 88 agree within 0.02 eV (about 0.2% of an ionisation energy, or 1% of an affinity), and 9 differ by over 0.1 eV. In 8 of those Psi4's total energies are the higher, as they would be if it stopped in a higher state. The median difference is 0.3 meV. ", "doubts": ["Some of these results are doubtful; see the notes after them."], "ionisation": {"vertical_ionisation_energy": {"eV": {"ωB97M-V": 10.76, "PBE0-D3(BJ)": 10.77, "r²SCAN-D4": 11.05, "B2GP-PLYP-D3(BJ)": 9.88, "CCSD(T)": 10.67}, "agreement": "They agree on its sign, and span 1.17 eV (11% of ωB97M-V's).", "of_which_eV": {"spin–orbit": 0.0}}, "adiabatic_ionisation_energy": {"the_ion_is": "rearranged", "eV": {"ωB97M-V": 10.24, "PBE0-D3(BJ)": 10.14, "r²SCAN-D4": 11.05, "B2GP-PLYP-D3(BJ)": 9.72, "CCSD(T)": 10.35}, "agreement": "They agree on its sign, and span 1.33 eV (13% of ωB97M-V's).", "of_which_eV": {"zero-point": 0.03, "spin–orbit": -0.01}}, "the_ion's_relaxation_from_the_neutral's_structure_in_ωB97M-V_eV": -0.53, "the_orbital_that_is_emptied_in_ωB97M-V": {"percent_on": {"O 2p": 96}, "rms_radius_Å": 1.9, "without_that_electron_it_is_a": "quintet"}, "notes": ["CuO2⁺ has 1 stretched or broken Cu–O bond (3.47 Å) and 1 new O–O contact at a bonding distance (1.19 Å).", "A spectrum is unlikely to show the adiabatic value, since that form is so unlike the neutral, and a barrier may lie between them.", "In the search's def2-SVP, the lowest form with the neutral's bonds is a quintet 0.2 eV higher, which may not be a minimum."]}, "attachment": {"vertical_electron_affinity": {"eV": {"ωB97M-V": 3.33, "PBE0-D3(BJ)": 3.23, "r²SCAN-D4": 3.49, "B2GP-PLYP-D3(BJ)": 4.11, "CCSD(T)": 3.54}, "agreement": "They agree on its sign, and span 0.88 eV (26% of ωB97M-V's).", "of_which_eV": {"spin–orbit": 0.0}}, "adiabatic_electron_affinity": {"eV": {"ωB97M-V": 3.33, "PBE0-D3(BJ)": 3.22, "r²SCAN-D4": 3.48, "B2GP-PLYP-D3(BJ)": 4.1, "CCSD(T)": 3.54}, "agreement": "They agree on its sign, and span 0.88 eV (26% of ωB97M-V's).", "of_which_eV": {"zero-point": 0.0, "spin–orbit": 0.0}}, "anion's_vertical_detachment_energy": {"eV": {"ωB97M-V": 3.33, "PBE0-D3(BJ)": 3.23, "r²SCAN-D4": 3.49, "B2GP-PLYP-D3(BJ)": 4.11, "CCSD(T)": 3.54}, "agreement": "They agree on its sign, and span 0.88 eV (26% of ωB97M-V's).", "of_which_eV": {"spin–orbit": 0.0}}, "the_ion's_relaxation_from_the_neutral's_structure_in_ωB97M-V_eV": 0.0, "the_extra_electron's_orbital_in_the_relaxed_anion_in_ωB97M-V": {"percent_on": {"O 2p": 93, "beyond the free atoms' filled and partly filled shells": 4}, "rms_radius_Å": 1.4, "without_that_electron_it_is_a": "quartet"}}, "breaking": {"a_threshold_is": "The least energy that an electron has to bring, for two parts at rest in their lowest forms. An ion can appear later than that, since no barrier or rate of breaking is calculated, and attachment happens only at the molecule's resonances, which aren't calculated either. A negative threshold means that the step gives out energy. To break a bond into neutrals or an ion pair, an electron usually has to excite the molecule first, which can take several eV more than the energy given. Only the breaks that are listed were calculated, and another, such as one within a ligand or the loss of H2 or HX, may need less.", "breaks": [{"parts": [{"species": "CuO", "name": "copper monoxide", "spins": {"CuO": "doublet", "CuO⁺": "triplet", "CuO⁻": "singlet"}, "in_ωB97M-V_eV": {"adiabatic ionisation energy": 9.28, "adiabatic electron affinity": 1.38}}, {"species": "O", "name": "oxygen atom", "spins": {"O": "triplet", "O⁺": "quartet", "O⁻": "doublet"}, "in_ωB97M-V_eV": {"adiabatic ionisation energy": 13.79, "adiabatic electron affinity": 1.47}}], "thresholds": [{"bond dissociation energy at 0 K": "CuO2 → CuO + O", "eV": {"ωB97M-V": 2.53, "PBE0-D3(BJ)": 2.73, "r²SCAN-D4": 3.34, "B2GP-PLYP-D3(BJ)": 1.7, "CCSD(T)": 2.46}, "agreement": "They agree on its sign, and span 1.64 eV (65% of ωB97M-V's).", "of_which_eV": {"zero-point": -0.06, "spin–orbit": 0.0}}, {"dissociative ionisation": "e⁻ + CuO2 → CuO⁺ + O + 2 e⁻", "eV": {"ωB97M-V": 11.81, "PBE0-D3(BJ)": 12.0, "r²SCAN-D4": 12.68, "B2GP-PLYP-D3(BJ)": 11.08, "CCSD(T)": 11.81}, "agreement": "They agree on its sign, and span 1.60 eV (14% of ωB97M-V's).", "of_which_eV": {"zero-point": -0.07, "spin–orbit": 0.0}, "dissociation_energy_of_CuO2⁺_into_these_in_ωB97M-V_eV": 1.57}, {"dissociative ionisation": "e⁻ + CuO2 → CuO + O⁺ + 2 e⁻", "eV": {"ωB97M-V": 16.32, "PBE0-D3(BJ)": 16.56, "r²SCAN-D4": 17.03, "B2GP-PLYP-D3(BJ)": 15.34, "CCSD(T)": 15.96}, "agreement": "They agree on its sign, and span 1.69 eV (10% of ωB97M-V's).", "of_which_eV": {"zero-point": -0.06, "spin–orbit": 0.0}, "dissociation_energy_of_CuO2⁺_into_these_in_ωB97M-V_eV": 6.07}, {"dissociative attachment": "e⁻ + CuO2 → CuO⁻ + O", "eV": {"ωB97M-V": 1.15, "PBE0-D3(BJ)": 1.31, "r²SCAN-D4": 1.59, "B2GP-PLYP-D3(BJ)": -0.29, "CCSD(T)": 0.65}, "agreement": "They disagree on its sign, and span 1.88 eV (163% of ωB97M-V's).", "of_which_eV": {"zero-point": -0.05, "spin–orbit": -0.01}, "dissociation_energy_of_CuO2⁻_into_these_in_ωB97M-V_eV": 4.48}, {"dissociative attachment": "e⁻ + CuO2 → CuO + O⁻", "eV": {"ωB97M-V": 1.06, "PBE0-D3(BJ)": 1.36, "r²SCAN-D4": 1.86, "B2GP-PLYP-D3(BJ)": 0.32, "CCSD(T)": 1.07}, "agreement": "They agree on its sign, and span 1.54 eV (145% of ωB97M-V's).", "of_which_eV": {"zero-point": -0.06, "spin–orbit": 0.0}, "dissociation_energy_of_CuO2⁻_into_these_in_ωB97M-V_eV": 4.39}, {"ion pair": "e⁻ + CuO2 → CuO⁺ + O⁻ + e⁻", "eV": {"ωB97M-V": 10.34, "PBE0-D3(BJ)": 10.63, "r²SCAN-D4": 11.19, "B2GP-PLYP-D3(BJ)": 9.7, "CCSD(T)": 10.42}, "agreement": "They agree on its sign, and span 1.49 eV (14% of ωB97M-V's).", "of_which_eV": {"zero-point": -0.07, "spin–orbit": 0.0}}]}], "notes": ["In ωB97M-V the lowest dissociative ionisation here is e⁻ + CuO2 → CuO⁺ + O + 2 e⁻, at 11.81 eV. It's the lowest in the other methods too.", "In ωB97M-V the lowest dissociative attachment here is e⁻ + CuO2 → CuO + O⁻, at 1.06 eV. Another is lower in PBE0-D3(BJ), r²SCAN-D4, B2GP-PLYP-D3(BJ) and CCSD(T)."]}, "structures": [{"species": "CuO2", "spin": "quartet", "⟨S²⟩_in_ωB97M-V": 3.78, "spins_relaxed": ["doublet", "quartet"], "electronic_energies_of_other_low_spins_over_this_one_eV": {"doublet": {"ωB97M-V": 0.08, "PBE0-D3(BJ)": 0.08, "r²SCAN-D4": 0.0, "B2GP-PLYP-D3(BJ)": 0.12, "note": "This is a mixture of spins (⟨S²⟩ is 1.73 in ωB97M-V), so the pure doublet's gap may differ much."}}, "starts_relaxed": {"by the learned potential": 18, "by DFT": 11}, "in_ωB97X-D3(BJ)": {"parts": [{"part": "Cu", "count": 1, "Hirshfeld_charge_e": 0.57, "Hirshfeld_spin": 0.6}, {"part": "O", "count": 2, "distances_Å": {"Cu–O": 1.738}, "Hirshfeld_charge_e": -0.28, "Hirshfeld_spin": 1.2}], "angles_degrees": {"O–Cu–O": [180]}, "zero_point_energy_eV": 0.098, "harmonic_wavenumbers_cm⁻¹": "102 168 620 691", "atoms_Å": "Cu 0.000 0.000 0.000; O 1.626 -0.148 0.596; O -1.625 0.150 -0.598"}}, {"species": "CuO2⁺", "spin": "quintet", "⟨S²⟩_in_ωB97M-V": 6.01, "spins_relaxed": ["singlet", "triplet", "quintet"], "starts_relaxed": {"by the learned potential": 28, "by DFT": 9}, "in_ωB97X-D3(BJ)": {"parts": [{"part": "Cu", "count": 1, "Hirshfeld_charge_e": 0.86, "Hirshfeld_spin": 1.96}, {"part": "O", "count": 1, "distances_Å": {"Cu–O": 3.466}, "Hirshfeld_charge_e": 0.17, "Hirshfeld_spin": 1.13}, {"part": "O", "count": 1, "distances_Å": {"Cu–O": 2.272}, "Hirshfeld_charge_e": -0.03, "Hirshfeld_spin": 0.92}], "angles_degrees": {"O–Cu–O": [0]}, "zero_point_energy_eV": 0.124, "harmonic_wavenumbers_cm⁻¹": "59 62 165 1720", "atoms_Å": "Cu 0.000 0.000 0.000; O -0.457 0.094 -3.434; O -0.304 0.062 -2.250"}}, {"species": "CuO2⁻", "spin": "triplet", "⟨S²⟩_in_ωB97M-V": 2.03, "spins_relaxed": ["singlet", "triplet", "quintet"], "electronic_energies_of_other_low_spins_over_this_one_eV": {"singlet": {"ωB97M-V": 0.11, "PBE0-D3(BJ)": 0.16, "r²SCAN-D4": 0.35, "B2GP-PLYP-D3(BJ)": 0.08, "note": "This is a mixture of spins (⟨S²⟩ is 1.02 in ωB97M-V), so the pure singlet's gap may differ much. It's probably about twice as large."}}, "starts_relaxed": {"by the learned potential": 36, "by DFT": 12}, "in_ωB97X-D3(BJ)": {"parts": [{"part": "Cu", "count": 1, "Hirshfeld_charge_e": 0.17, "Hirshfeld_spin": 0.34}, {"part": "O", "count": 2, "distances_Å": {"Cu–O": 1.74}, "Hirshfeld_charge_e": -0.58, "Hirshfeld_spin": 0.83}], "angles_degrees": {"O–Cu–O": [180]}, "zero_point_energy_eV": 0.098, "harmonic_wavenumbers_cm⁻¹": "190 190 518 678", "atoms_Å": "Cu 0.000 0.000 0.000; O 1.627 -0.152 0.598; O -1.626 0.147 -0.602"}}], "notes_on_the_results": {"doubts": ["ωB97M-V is 0.50 eV from CCSD(T) for e⁻ + CuO2 → CuO⁻ + O (and over 0.35 eV for 1 more threshold), so the main value is unsure.", "The double hybrid lies 1.44 eV outside the other functionals' range for e⁻ + CuO2 → CuO⁻ + O (and over 0.6 eV for the vertical electron affinity, the adiabatic electron affinity, the anion's vertical detachment energy, the vertical ionisation energy and 5 more thresholds). Either side may be wrong, as where one determinant describes a species badly.", "The doublet of CuO2 lies too close to its quartet to be sure of its spin."]}, "run_times": ["search over shapes, conformers and spins, with the learned potential OrbMol-v2, 2 runs (2 to 3 atoms): 10 to 13 s each on 4 vCPUs (AMD EPYC).", "ωB97X-D3(BJ) relaxations of a neutral species, with its vibrations, and its single points in four functionals and with spin–orbit coupling, and its ions at that structure, its Hartree–Fock orbitals and its dipole in small fields, in PySCF, 3 runs (1 to 3 atoms): 36 to 344 s each on 4 vCPUs (AMD EPYC).", "CCSD(T) in a quadruple-zeta basis, in PySCF, 9 runs (2 to 3 atoms): 53 to 367 s each on 8 vCPUs (AMD EPYC, Intel Xeon).", "search over the ions' shapes, conformers and spins, with the learned potential OrbMol-v2 (3 atoms): 15 s on 4 vCPUs (AMD EPYC).", "ωB97X-D3(BJ) relaxations of a cation, with its vibrations, and its single points in four functionals and with spin–orbit coupling, in PySCF, 3 runs (1 to 3 atoms): 7 to 195 s each on 4 vCPUs (AMD EPYC).", "ωB97X-D3(BJ) relaxations of an anion, with its vibrations, and its single points in four functionals and with spin–orbit coupling, in PySCF, 3 runs (1 to 3 atoms): 10 to 324 s each on 4 vCPUs (AMD EPYC).", "ωB97X-D3(BJ) relaxations of a cation, with a single point in ωB97M-V, in PySCF (3 atoms): 23 s on 4 vCPUs (AMD EPYC).", "CCSD(T) in a quadruple-zeta basis, in PySCF, 3 runs (1 atoms): 5 to 10 s each on 4 vCPUs (AMD EPYC)."]}